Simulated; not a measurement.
{"formula": "PdTeI2", "space_group": "P-1", "property": "band gap", "method": {"name": "HSE06, without phonons or spin–orbit coupling, but for the values that name the coupling", "program": "dft", "known_error": "In our tests on nine compounds of Pd, Pt or Ir without moments, none an oxide, fluoride or chloride, HSE06 missed the measured gap by 0.3 eV on average, either way."}, "notes": ["HSE06's band edges were sought on its k-mesh, at points where the ground state's bands lie at or near their edges, and where its own levels pointed to a narrower gap. So a place that symmetry doesn't fix is usually taken from those bands, and is only rough.", "The change that spin–orbit coupling makes to the gap is from HSE06 made self-consistent with it.", "Coordinates of k are in the reciprocal axes of the conventional cell."], "values": {"band_gap_eV": 0.56, "gap_type": "indirect", "valence_top_at": "Γ", "conduction_bottom_at": "near k = (−0.43, 0.02, 0.1)", "least_direct_gap_eV": 1.13, "least_direct_gap_at": "near k = (−0.43, 0.02, 0.1)", "band_gap_with_spin_orbit_eV": 0.49, "least_direct_gap_with_spin_orbit_eV": 1.11}, "structure": {"cell": {"a": 4.151, "b": 7.009, "c": 9.319, "alpha": 68, "beta": 84.76, "gamma": 86.71}, "sites": [["Pd", "2i", 0.2443, 0.2552, 0.4865], ["Te", "2i", 0.309, 0.9912, 0.3498], ["I", "2i", 0.1869, 0.4607, 0.6883], ["I", "2i", 0.2764, 0.7934, 0.9214]], "relaxed_in": "r²SCAN+rVV10", "starting_structure": "a calculated one from the Materials Project"}, "ground_state": {"method": "r²SCAN+rVV10", "program": "dft", "energy_above_hull_meV_per_atom": 6, "band_gap_eV": 0.23, "band_gap_with_spin_orbit_eV": 0.17, "magnetic_order": "none"}, "run_times": {"this_property": ["HSE06 single point with band energies, 2 runs (8 atoms): 21 s (24 k-points, bands at 1 k-point) and 53 s (72 k-points, bands at 10 k-points) on 16 vCPUs (AMD EPYC).", "HSE06 single point (8 atoms, 72 k-points): 2.9 min on 16 vCPUs (AMD EPYC).", "HSE06+SOC single point with band energies (8 atoms, 24 k-points, bands at 1 k-point): 3.6 min on 16 vCPUs (AMD EPYC).", "Together these used 2.0 vCPU-hours."]}}